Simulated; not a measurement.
{"formula": "ZrPt5P", "space_group": "P4/mmm", "property": "optical response and colour of a metal", "method": {"name": "r²SCAN", "program": "dft", "known_error": "In our tests on 21 metals, its reflectance near 633 nm missed the measured one by 4 percentage points in the median, but by 19 to 28 in copper, TiN and AuAl₂, and in an earlier test by 38 in VN."}, "notes": ["The spectrum is that of independent particles, without local fields or spin–orbit coupling. The free electrons' damping isn't calculated, but taken as 0.1 eV. The transitions between bands are smeared by 0.1 eV, and their lifetimes, which would smooth peaks and dips, are left out.", "A reflectance is a flat surface's at normal incidence, and the colour is that of its mirror reflection in daylight. They and ε are means over polarisations. The film is free-standing and has that mean ε, and the sunlight is AM1.5G. The sphere is far smaller than the wavelength, and a value for a range is a mean over photon energy.", "The lowest plasmon is taken as the first energy at which ε₁ rises through zero with an ε₂ under 2, or under 5 if that zero is sharp. The strongest peak of energy loss can lie far higher. Over 8 eV ε₁ often grazes zero, so the plasmon can be many eV wide, and another zero could have counted. Its energy hasn't been tested against measurement."], "values": {"unscreened_plasma_energy_of_free_electrons_eV": 3.24, "least_unscreened_plasma_energy_over_polarisations_eV": 2.92, "polarisation_of_plasmon_and_onset": "across c", "lowest_plasmon_eV": 21.85, "interband_onset_eV": null, "reflectance_percent": {"450 nm": 57, "550 nm": 54, "633 nm": 55, "650 nm": 55}, "permittivity_at_633_nm": {"ε1": 11, "ε2": 29}, "interband_ε2": {"0.5 eV": 24, "0.75 eV": 26, "1 eV": 29, "1.25 eV": 29, "1.5 eV": 26, "2 eV": 28, "3 eV": 20, "5 eV": 13}, "colour_CIELAB": {"L*": 79, "a*": 1, "b*": -1, "C*": 1}, "sunlight_absorbed_by_an_opaque_piece_percent": 45, "daylight_through_a_10_nm_film_percent": 16, "width_of_hyperbolic_range_eV": 0.0, "absorption_of_a_small_sphere_in_water_um2_per_um3": {"400 to 700 nm": 9.5, "700 to 1350 nm": 3.3}, "mean_interband_ε2_from_800_to_2500_nm": 27}, "structure": {"cell": {"a": 3.999, "c": 6.963}, "sites": [["Zr", "1a", 0, 0, 0], ["Pt", "1c", 0.5, 0.5, 0], ["Pt", "4i", 0, 0.5, 0.2932], ["P", "1d", 0.5, 0.5, 0.5]], "relaxed_in": "r²SCAN", "starting_structure": "a calculated one, made by putting other elements into a structure from the Materials Project or the Crystallography Open Database and relaxing it with the learned potential PET-OMat"}, "ground_state": {"method": "r²SCAN", "program": "dft", "energy_above_hull_meV_per_atom": 2, "magnetic_order": "none"}, "notes_on_the_results": {"notes": ["The free electrons' plasma energy is 3.24 eV (3.4 across c and 2.9 along c). The plasmon is given for light polarised across c, where the crystal conducts best. That polarisation's ε₁ first rises through zero at 0.50 eV, but with an ε₂ of 34 that is too damped to count as a plasmon. The lowest zero that is sharp, or has little loss, is the plasmon at 21.85 eV.", "Up to 8 eV, the mean ε₂ of the transitions between bands has local peaks of 29 at 1.0 eV and 29 at 1.7 eV. For light polarised across c, the ε₂ of the transitions between bands is already over 1 at 0.3 eV, the lowest energy that is looked at, so no onset is given. A clear window, in which it stays under 1 just above the plasmon, is looked for only where the plasmon lies under 5 eV.", "At 633 nm, depending on the polarisation, it reflects 57% across c and 53% along c, a contrast of 4 points.", "The absorption of a small sphere of it in water has no strong, clear peak between 0.5 and 5 eV, but rises to 39 μm² per μm³ by 5 eV. The sphere's plasmon needs ε₁ near −3.5 and a small ε₂.", "From 2.56 eV to 3.55 eV, ε₁ is negative for one polarisation and positive for another, and that is the widest of several such stretches. But to count as hyperbolic it has to be larger in size than ε₂ in both, and no such range is 0.05 eV wide. Within that stretch it comes nearest at 2.72 eV, where ε is 6.0 + 22i across c and −7.9 + 29i along c."]}, "run_times": {"this_property": ["r²SCAN single point with independent-particle optics (7 atoms, 512 k-points, 64 empty bands, k·p interpolation between the k-points): 12 min on 4 vCPUs (AMD EPYC)."]}}